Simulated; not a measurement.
{"formula": "Sr3Co(CN)3", "space_group": "P6_3/m", "property": "Seebeck coefficient against doping and temperature", "of": {"carriers": "holes"}, "method": {"name": "Boltzmann equation at a constant relaxation time, on HSE06's bands with spin–orbit coupling, as our own script fitted them to its levels and r²SCAN's", "program": "The DFT code and BoltzTraP2 26.3.1"}, "notes": ["BoltzTraP2 interpolated the bands from 102 k-points that symmetry leaves distinct, and misses further points near the edges by about 1 meV.", "Each mass is that of one parabolic band with as many holes and the same conductivity or Seebeck coefficient.", "The values without an axis are for grains of all orientations side by side.", "While one sign of carrier conducts, the coefficient depends on how the relaxation time changes with energy, and not on its length. The second set of values has scattering in proportion to the density of states, which in doped crystals missed measurements by more, nearly always falling short, and sometimes had the wrong sign.", "Doping only moves the Fermi level in the static crystal's bands, which is crude at 10²¹ per cm³. Phonon drag and polarons are left out, and whether the crystal can be so doped or so heated isn't calculated.", "The remaining notes are on the crystal's structure and ground state.", "The gap in r²SCAN is typically 20 to 30% too narrow, by our tests."], "caution": "Some of these results are doubtful; see the notes after them.", "values": {"net_doping_per_cm3": [1e+18, 1e+19, 1e+20, 1e+21], "seebeck_coefficient_microvolt_per_K": {"300 K": [773, 574, 375, 172], "600 K": [804, 606, 407, 204], "900 K": [815, 618, 420, 217]}, "seebeck_coefficient_with_scattering_by_density_of_states_microvolt_per_K": {"300 K": [780, 582, 383, 181], "600 K": [827, 628, 430, 230], "900 K": [837, 659, 461, 262]}, "seebeck_coefficient_by_axis_microvolt_per_K": {"a": {"300 K": [773, 574, 375, 172], "600 K": [806, 608, 409, 206], "900 K": [819, 622, 423, 221]}, "c": {"300 K": [773, 575, 376, 171], "600 K": [799, 601, 402, 198], "900 K": [808, 611, 412, 208]}}, "conductivity_over_relaxation_time_1e18_per_ohm_m_s": {"300 K": [0.0068, 0.068, 0.68, 6.8], "600 K": [0.0062, 0.062, 0.62, 6.0], "900 K": [0.0054, 0.054, 0.54, 5.2]}, "conductivity_over_relaxation_time_by_axis_1e18_per_ohm_m_s": {"a": {"300 K": [0.0068, 0.068, 0.68, 6.8], "600 K": [0.0062, 0.062, 0.62, 6.0], "900 K": [0.0055, 0.055, 0.55, 5.3]}, "c": {"300 K": [0.0069, 0.069, 0.69, 6.9], "600 K": [0.0061, 0.061, 0.61, 5.9], "900 K": [0.0053, 0.053, 0.52, 5.0]}}, "undoped_seebeck_coefficient_microvolt_per_K": {"900 K": -650}, "undoped_seebeck_coefficient_with_scattering_by_density_of_states_microvolt_per_K": {"900 K": -920}, "undoped_seebeck_coefficient_by_axis_microvolt_per_K": {"a": {"900 K": -678}, "c": {"900 K": -571}}, "undoped_conductivity_over_relaxation_time_1e18_per_ohm_m_s": {"900 K": 0.00039}, "undoped_conductivity_over_relaxation_time_by_axis_1e18_per_ohm_m_s": {"a": {"900 K": 0.00044}, "c": {"900 K": 0.0003}}, "undoped_carriers_of_each_sign_per_cm3": {"900 K": 1.2e+16}, "fermi_level_below_the_valence_band_top_eV": {"300 K": [-0.18, -0.12, -0.06, 0.01], "600 K": [-0.4, -0.28, -0.16, -0.03], "900 K": [-0.62, -0.44, -0.26, -0.07]}, "conductivity_mass_in_electron_masses": {"300 K": [4.1, 4.1, 4.1, 4.1], "600 K": [4.6, 4.6, 4.6, 4.7], "900 K": [5.2, 5.2, 5.2, 5.4]}, "seebeck_mass_in_electron_masses": {"300 K": [8.7, 8.7, 8.6, 7.5], "600 K": [5.5, 5.5, 5.5, 5.0], "900 K": [4.1, 4.1, 4.0, 3.7]}, "highest_power_factor_over_relaxation_time_1e10_W_per_m_K2_s": {"300 K": 20, "600 K": 25, "900 K": 25}, "doping_at_that_power_factor_per_cm3": {"300 K": 9e+20, "600 K": 1e+21, "900 K": 1e+21}, "seebeck_coefficient_at_that_power_factor_microvolt_per_K": {"300 K": 182, "600 K": 204, "900 K": 217}, "gap_of_these_bands_eV": 1.68}, "structure": {"cell": {"a": 8.68, "c": 5.389}, "sites": [["Sr", "6h", 0.372, 0.0655, 0.25], ["Co", "2c", "1/3", "2/3", 0.25], ["C", "6h", 0.1492, 0.6957, 0.25], ["N", "6h", 0.0236, 0.7248, 0.25]], "relaxed_in": "r²SCAN", "starting_structure": "a calculated one from the Materials Project"}, "ground_state": {"method": "r²SCAN", "program": "dft", "energy_above_hull_meV_per_atom": 0, "magnetic_order": "none"}, "notes_on_the_results": {"notes": ["The bands are r²SCAN's, corrected by a fit to HSE06's own levels at 34 k-points. Near the edges the fit misses a point that is left out of it by about 6 meV, on average.", "The bands have a gap of 1.68 eV, against a gap of 1.24 eV in r²SCAN with spin–orbit coupling.", "Within 0.3 eV of their top, the valence bands have maxima at H (one valley) and at H (2 valleys, 0.01 eV lower). Valleys with a barrier of under 15 meV between them count as one.", "At 900 K and light doping, the undoped crystal's own electrons and holes shrink the second set's values, which then hang on the gap.", "The undoped values hang on the gap, and the coefficient above all on the assumption that electrons and holes have the same relaxation time. At 900 K they hold only for a perfect crystal, since a real one's defects can outnumber so few carriers. At 900 K the coefficient can be tens of μV/K off, since the sums count no state over 18 kT from the Fermi level. At 300 and 600 K the gap is too wide for the sums to give them.", "The highest power factor is sought among the dopings of 10¹⁷ to 10²¹ per cm³ that give the coefficient the carriers' own sign, and leave the Fermi level within 0.5 eV of the gap. At 600 and 900 K it is still rising at one of those limits."], "on_the_method": {"known_error": "In our only tests with gaps over 1 eV in r²SCAN, on three oxides and TiCoSb, whose gaps reach 2.2 eV, it fell short of all 14 measured coefficients, typically by a third."}}, "run_times": {"this_property": ["r²SCAN+SOC single point with band energies, 5 runs (20 atoms, 45 k-points): from 13 s (bands at 4 k-points) to 47 s (bands at 61 k-points) on 16 vCPUs (AMD EPYC), summing to 2.4 min.", "Gaussian-process model of a hybrid's correction to the bands, 3 runs: 1 to 2 s each on 4 vCPUs (AMD EPYC), summing to 4 s.", "HSE06+SOC single point with band energies, 2 runs (20 atoms, 12 k-points, light settings): 2.3 min (bands at 12 k-points) and 2.8 min (bands at 18 k-points) on 32 vCPUs (AMD EPYC).", "BoltzTraP2, band interpolation and Boltzmann transport (20 atoms, 8 bands, 102 irreducible k-points): 3 s on 4 vCPUs (AMD EPYC).", "BoltzTraP2, band interpolation and search for valleys (20 atoms, 8 bands, 102 irreducible k-points): 2 s on 4 vCPUs (AMD EPYC).", "Together these used 3.4 vCPU-hours."]}}